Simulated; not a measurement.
{"step": "Al(CH3)2Cl* → Al(CH3)Cl* + CH3*", "covered_by": "Co*, 16 in the cell, or 17.6 a nm²", "face": "CoAl(110)", "about": "Part of a network of reactions for the thermal atomic layer deposition of CoAl on itself. The slab was cut from the crystal at rev-vdW-DF2's lattice (a = 2.839 Å), and is 6.2 Å thick, with its lowest 50% of atoms held and Al and Co outermost. It's the face that NiAl and RhAl have lowest in rev-vdW-DF2, and its surface energy is 5% above that of CoAl's own lowest, (210), at the middle of the film's range of chemical potentials. In rev-vdW-DF2's tests of this slab with Cl, CO and an adatom, a finer k-mesh than the energies' moved an energy of adsorption by up to 0.02 eV (0.8%), a wider cell (where the site was the same) by 0.006 eV (0.3%), and more held layers by 0.04 eV (1.9%), where the percentages are of those energies' mean size. The clean slab has no moment in rev-vdW-DF2, but r²SCAN+rVV10 has a magnetic state that is 41 meV an atom lower, which isn't used.", "method": "Plane-wave PAW DFT in our DFT code. rev-vdW-DF2 made the structures and vibrations, from starts that learned potentials proposed, and r²SCAN+rVV10, optB88-vdW and RPBE are single points on those structures. optB88-vdW is close kin to rev-vdW-DF2, so their agreement shows little. RPBE has no dispersion, so it binds large fragments too weakly, to the slab and to each other. A star marks what is adsorbed. Energies are electronic, with no zero-point energy unless they say so. PET-MAD ran with D3 dispersion. The slab is Al32Co32, with its lowest 32 atoms held, in a cell of 0.91 nm² by 25 Å, with a dipole correction. Its k-mesh is 2×2 shifted for structures and 3×3 shifted for energies, which are extrapolated from a Gaussian smearing of 0.2 eV. Each energy had a search for lower electronic states. rev-vdW-DF2's also tested for a magnet, and the other methods have spin only where it found one. In a bond or a structure the slab's atoms are marked (s) and the layer's (l), and z is from the slab's highest atom under the layer alone. Atoms count as bonded within 1.22 times the sum of their covalent radii plus 0.1 Å, and hollows of different stacking aren't told apart. Wavenumbers are with the slab held still, so by the reduced mass the stretch of a bond to one of its atoms is too low, by up to about half where that atom is much the lighter. The layer is held still too, so the stretch of a heavy atom's bond to one of its light atoms can be several times too low. The layer serves as the surface. Its atoms stay near their places in the lowest arrangement found in which all touch the slab, and none of the slab's moves by over about 1.8 Å. Each energy is taken against that layer alone. Whatever the equation names is added to the whole layer. Whether such a layer would form, or last at a process's temperature, isn't tested here. Each reactant and product is at its lowest found, in a cell of its own with the whole layer.", "the_layer_alone_in_rev-vdW-DF2": {"copies_by_their_bonds": {"Co to 2 Al and 2 Co": 16}, "contacts_of_bonding_length_between_copies": {"Co–Co": 32}}, "search": "The learned potential PET-MAD began 18 scans and 40 guesses with the bonds half made, and refined the lowest. DFT tried 2 of its lowest paths, and a lower one may exist. Moves between sites are taken to be faster than the step.", "known_errors": ["Against 15 barriers of small molecules on Ru, Rh, Ir and NiAl, derived from measurements (three are those of functionals that match molecular beams, one of them RPBE), the mean absolute error was 0.41 eV (46% of the mean size) in rev-vdW-DF2, 0.50 (55%) in r²SCAN+rVV10, 0.35 (39%) in optB88-vdW and 0.16 (18%) in RPBE. On average rev-vdW-DF2 put the 7 from the gas 0.56 eV (77%) too low, the 5 splittings on the surface 0.29 eV (31%) too low and the 3 recombinations 0.28 eV (22%) too high. In rev-vdW-DF2, 29 differences between them of over 0.2 eV (0.87 on average) were 58% off, and 86% had the right sign. So rev-vdW-DF2 missed our pass mark (0.2 eV and 25%, with differences under 50% off and 85% right in sign). RPBE met it. Trends between faces are barely tested. No measured case had a halogen, a precursor or a large ligand, or was on Mo or a silicide.", "In all 26 whole reactions that were checked against tabulated enthalpies (of metal halides, carbonyls and RuO₄), all four methods put the way from the gaseous precursor to the film too far uphill, by a mean 1.6 to 1.9 eV a molecule (47% to 57% of the mean size). Their spread doesn't show this error, and how it's shared among the steps is unknown.", "That check is of clean faces. Among spectators only two values were checked, water's binding among O on Ru and CO's barrier to burning among O on Rh (with 0.44 of a layer, against the measured 0.5), and the mean absolute error was 0.18 eV (20% of the mean size) in rev-vdW-DF2, 0.33 (37%) in r²SCAN+rVV10, 0.18 (21%) in optB88-vdW and 0.27 (30%) in RPBE. These are too few for a pass.", "A lower arrangement may exist. A fragment that is no step's reactant has seldom had such a start.", "Of 161 random states and tops on covered faces, a search twice as long from another seed found one lower by over 0.1 eV for 29 (18%), by 1.12 eV at most, and only a higher one for 25. It found one for 1 of the 2 that had none.", "In 14 random cases with no spin in the narrower cells, VASP's r²SCAN+rVV10 gave the saddles' heights over their two ends within 0.008 eV of this program's on average (1.0% of their mean size), and 0.04 eV at worst."], "outcome": "On the lowest proposed path DFT found no saddle, and its start relaxed straight to the products. The top is no stationary point: DFT relaxed it with its reacting coordinates held where PET-MAD's path was highest, and with springs on any other bond within the adsorbate that was about to part.", "top_above_the_free_molecule_eV": {"covered": {"rev-vdW-DF2": -1.98, "optB88-vdW": -1.85, "RPBE": -0.46, "signs": "agree"}, "clean": {"r²SCAN+rVV10": -1.63, "optB88-vdW": -1.28, "RPBE": -0.2}}, "in_rev-vdW-DF2": {"apart": {"CH3*": "C to 3 Co"}, "along_the_path": {"top": {"eV_against_the_top_on_the_structures_mesh": 0.0, "parting_Al1–C2_Å": 2.52, "bonded": "Al to 3 Co; C to 2 Co; H to 1 Co; Cl to 3 Co"}, "after": {"eV_against_the_top_on_the_structures_mesh": -0.87, "parting_Al1–C2_Å": 5.13, "bonded": "Al to 4 Co; C to 3 Co; Cl to 3 Co"}}, "at_the_top": {"bonds_to_the_slab_Å": {"Al1–Co(l)": [2.35, 2.38, 2.64], "C2–Co(l)": [2.07, 2.21], "H5–Co(l)": [1.74], "Cl10–Co(l)": [2.35, 2.38, 2.45]}, "own_bonds_Å": {"Al1–C2": 2.52, "C2–H5": 1.17, "Al1–C6": 1.96, "Al1–Cl10": 2.71}, "bader_charge_e": 0.11, "bader_charges_e": {"Al1": 1.84, "C2": -0.44, "C6": -0.72, "Cl10": -0.61}, "work_function_eV": {"the_layer_alone": 5.24, "with_it": 4.59}, "moment_of_the_cell_μB": {"the_layer_alone": 33.8, "with_it": 32.63}, "wavenumbers_cm-1": "37 66 81 96 106 127 139 159 204 212 247 277 377 633 644 647 655 796 1172 1264 1323 1395 1400 1471 2247 2880 2939 2941 3013 3023", "structure_Å": "Al1 0.00 0.00 3.87; C2 -2.45 -0.56 3.78; H3 -2.28 -1.49 4.34; H4 -2.33 0.29 4.48; H5 -3.62 -0.56 3.74; C6 0.27 -0.16 5.80; H7 -0.53 0.30 6.38; H8 1.22 0.32 6.08; H9 0.34 -1.22 6.08; Cl10 -0.77 2.60 3.83; Co(l) 0.45 1.80 1.99; Co(l) -1.36 -0.53 2.02; Co(l) 1.24 -0.50 1.90; Co(l) -3.80 -0.38 2.03; Co(l) -2.15 1.98 2.00; Co(l) -0.49 4.20 2.00"}}, "notes": ["Al(CH3)2Cl* has no energy on this layer, as no state was found in which both stay whole.", "Past the top further bonds part, to give Al(CH3)* + CH3* + Cl*, so the path doesn't end at the equation's products."], "doubts": ["Some of these results are doubtful; see the notes after them."], "notes_on_the_results": {"doubts": ["CH3* has a moment, but r²SCAN+rVV10 would make the whole slab a magnet. So that method ran without spin, and its energy includes rev-vdW-DF2's change with spin, of -4.73 eV.", "CH3* has a moment in RPBE that differs from rev-vdW-DF2's by over 2 μB, so that energy may include the slab's own magnetism.", "The top has a moment, but r²SCAN+rVV10 would make the whole slab a magnet. So that method ran without spin, and its energy includes rev-vdW-DF2's change with spin, of -4.65 eV.", "The top has a moment in RPBE that differs from rev-vdW-DF2's by over 2 μB, so that energy may include the slab's own magnetism.", "The layer alone has a moment, but r²SCAN+rVV10 would make the whole slab a magnet. So that method ran without spin, and its energy includes rev-vdW-DF2's change with spin, of -5.00 eV.", "The layer alone has a moment in RPBE that differs from rev-vdW-DF2's by over 2 μB, so that energy may include the slab's own magnetism."]}, "run_times": ["a search for a fragment's layers with the learned potential PET-MAD (85 atoms): 2,120 s on 16 vCPUs (AMD EPYC).", "anneals by molecular dynamics, and relaxations with a learned potential, and not DFT (80 atoms): 112 s on one shared H100.", "relaxations with a learned potential, and not DFT (80 atoms): 1 s on one shared H100.", "rev-vdW-DF2 relaxation of a slab in our DFT code, 4 runs (80 atoms): 163 to 210 s each on 16 vCPUs (AMD EPYC).", "rev-vdW-DF2 single point on a slab in our DFT code, with a search for lower electronic states, 6 runs (80 to 90 atoms): 45 to 360 s each on 16 vCPUs (AMD EPYC, Intel Xeon).", "a search for a fragment's poses with the learned potential PET-MAD (90 atoms): 1,080 s on 16 vCPUs (AMD EPYC).", "a search for a step's saddles with the learned potential PET-MAD (90 atoms): 957 s on 16 vCPUs (Intel Xeon).", "rev-vdW-DF2 search for a saddle and its ends in our DFT code, with the learned potential PET-MAD choosing the steps (90 atoms): 3,196 s on 16 vCPUs (AMD EPYC).", "r²SCAN+rVV10 single point on a slab in our DFT code, with a search for lower electronic states, 2 runs (80 to 90 atoms): 191 to 229 s each on 16 vCPUs (AMD EPYC, Intel Xeon).", "optB88-vdW single point on a slab in our DFT code, with a search for lower electronic states, 2 runs (80 to 90 atoms): 259 to 712 s each on 16 vCPUs (AMD EPYC, Intel Xeon).", "RPBE single point on a slab in our DFT code, with a search for lower electronic states, 2 runs (80 to 90 atoms): 169 to 754 s each on 16 vCPUs (AMD EPYC, Intel Xeon).", "rev-vdW-DF2 force constants of an adsorbate by finite differences in our DFT code, 2 runs (90 atoms): 679 to 826 s each on 16 vCPUs (AMD EPYC)."]}